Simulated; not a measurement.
{"formula": "LaMg2VN4", "space_group": "Pmn2_1", "property": "piezoelectric response", "method": {"name": "r²SCAN, from the Berry phases and stresses of strained cells, the Born charges and the vibrations at Γ, at 0 K", "program": "dft", "known_error": "In our tests of r²SCAN on three crystals like wurtzite, d₃₃ was 2 to 20% from the measured one, and a soft crystal's coefficients, or those whose electrons' and atoms' parts largely cancel, can be much further off."}, "notes": ["The coefficients are the independent ones of one domain, in Voigt's notation, with x along a and y in the plane of a and b. e is for a held strain, and d for a free crystal. Both change sign in the inverted crystal.", "The remaining notes are on the crystal's structure and ground state.", "The gap in r²SCAN is typically 20 to 30% too narrow, by our tests."], "structure": {"cell": {"a": 7.1, "b": 5.826, "c": 5.427}, "sites": [["La", "2a", 0, 0.1499, 0], ["Mg", "4b", 0.2454, 0.3397, 0.485], ["V", "2a", 0, 0.8051, 0.4786], ["N", "2a", 0, 0.1201, 0.5212], ["N", "2a", 0, 0.7665, 0.1488], ["N", "4b", 0.2074, 0.6729, 0.6067]], "relaxed_in": "r²SCAN", "starting_structure": "a calculated one from the Alexandria database"}, "values": {"largest_longitudinal_e_C_per_m2": 0.63, "largest_longitudinal_d_pC_per_N": 7.1, "largest_shear_d_pC_per_N": 16.6, "size_of_hydrostatic_d_pC_per_N": 1.4, "largest_longitudinal_g_mV_m_per_N": 47.8, "largest_thickness_coupling_k2_percent": 2.1, "largest_shear_thickness_coupling_k2_percent": 9.5, "largest_clamped_film_e31f_C_per_m2": 1.04, "largest_harvesting_figure_GPa": 8.9, "e_C_per_m2": {"e15": 0.16, "e24": 0.67, "e31": 0.72, "e32": 0.5, "e33": -0.63}, "d_pC_per_N": {"d15": 2.7, "d24": 16.6, "d31": 6.7, "d32": 1.8, "d33": -7.1}, "elastic_constants_GPa": {"C11": 189, "C12": 114, "C13": 106, "C22": 147, "C23": 74.4, "C33": 209, "C44": 40.0, "C55": 60.4, "C66": 56.0}}, "ground_state": {"method": "r²SCAN", "program": "dft", "energy_above_hull_meV_per_atom": 0, "magnetic_order": "none"}, "notes_on_the_results": {"notes": ["The longitudinal e is largest in size along c, at −0.63 C/m². Of that, +0.89 comes from the electrons with the atoms held, and −1.52 from the atoms' shifts.", "A plate's most nearly longitudinal thickness vibration has a coupling k² of up to 2.1%, with the plate's normal along (x, y, z) = (0.00, 0.89, 0.45). Along it, the static permittivity with the cell held is 12.9, and the stiffness against stretching is 152 GPa. A shear thickness vibration's k² is up to 9.5%, with the normal along b. Its motion is along (x, y, z) = (0.00, 0.00, 1.00), with an e of 0.67 C/m² in size and a stiffness at zero field of 40.0 GPa. The static permittivity along that normal is 11.9.", "In a film that its substrate holds in the plane, the transverse coefficient e₃₁,f, which is the charge on its faces for a stretch in the plane, is up to 1.04 C/m² in size, with the film's normal along c. With that normal, e₃₁,f is +1.04 C/m² for a stretch along (x, y, z) = (1.00, 0.00, 0.00), against +0.72 for one across that. Of the +1.04, −0.97 comes from the electrons with the atoms held, and +2.01 from the atoms' shifts. The harvesting figure e₃₁,f²/ε is up to 8.9 GPa, with the normal along (x, y, z) = (0.00, 0.90, 0.44), where e₃₁,f is 1.02 C/m² in size and the film's relative permittivity is 13.2.", "In size, the largest longitudinal d is 7.1 pC/N, along c. The largest voltage coefficient g of a plate with electrodes on its faces, which is d over the free crystal's permittivity, both along its normal, is 47.8 mV m/N, along (x, y, z) = (0.00, 0.88, 0.47). The largest shear coefficient of any cut is 16.6 pC/N in size, with the field along b, and the shear in a plane that contains the field. The hydrostatic coefficient, which is the polarisation that an equal pressure on all sides gives, is 1.4 pC/N in size. For a field along the polar axis, in whichever sense gives the larger result, the least of the three principal strain coefficients is −6.7 pC/N."]}, "run_times": {"this_property": ["r²SCAN DFPT Γ-point phonons, permittivity and Born charges with their ground state (16 atoms, 72 k-points, further k-points of its own for the field's response): 48 s on 16 vCPUs (AMD EPYC).", "r²SCAN single point with Berry-phase polarisation, 7 runs (16 atoms, 100 k-points): 20 to 35 s each on 4 vCPUs (AMD EPYC), summing to 3.4 min.", "Together these used 26 vCPU-minutes."]}}